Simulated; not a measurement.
{"formula": "Ba(SCN)2", "space_group": "C2/c", "property": "Seebeck coefficient against doping and temperature", "of": {"carriers": "electrons"}, "method": {"name": "Boltzmann equation at a constant relaxation time, on HSE06's bands with spin–orbit coupling, as our own script fitted them to its levels and r²SCAN's", "program": "The DFT code and BoltzTraP2 26.3.1", "known_error": "In our only tests with gaps over 1 eV in r²SCAN, on three oxides and TiCoSb, whose gaps reach 2.2 eV, it fell short of all 14 measured coefficients, typically by a third. Our checks add no k-points between the lines that a note describes, so a value can occasionally be off by several times what they show, above all where many bands cross near an edge, as in a supercell."}, "notes": ["Each mass is that of one parabolic band with as many electrons and the same conductivity or Seebeck coefficient.", "The values without an axis are for grains of all orientations side by side. In so low a symmetry the axes are the conductivity's principal ones, which are found anew at each doping and temperature.", "While one sign of carrier conducts, the coefficient depends on how the relaxation time changes with energy, and not on its length. The second set of values has scattering in proportion to the density of states, which in doped crystals missed measurements by more, nearly always falling short, and sometimes had the wrong sign.", "Doping only moves the Fermi level in the static crystal's bands, which is crude at 10²¹ per cm³. Phonon drag and polarons are left out, and whether the crystal can be so doped or so heated isn't calculated.", "The remaining notes are on the crystal's structure and ground state.", "The gap in r²SCAN is typically 20 to 30% too narrow, by our tests."], "caution": "Some of these results are doubtful; see the notes after them.", "values": {"net_doping_per_cm3": [1e+18, 1e+19, 1e+20, 1e+21], "seebeck_coefficient_microvolt_per_K": {"300 K": [-701, -503, -308, -124], "600 K": [-763, -564, -366, -167], "900 K": [-790, -592, -393, -193]}, "seebeck_coefficient_with_scattering_by_density_of_states_microvolt_per_K": {"300 K": [-644, -446, -259, -130], "600 K": [-763, -565, -369, -185], "900 K": [-799, -601, -402, -205]}, "seebeck_coefficient_by_axis_microvolt_per_K": {"best conducting": {"300 K": [-691, -493, -298, -113], "600 K": [-753, -554, -356, -158], "900 K": [-782, -584, -385, -186]}, "second": {"300 K": [-748, -549, -352, -155], "600 K": [-791, -593, -394, -189], "900 K": [-809, -610, -412, -208]}, "third": {"300 K": [-678, -480, -284, -102], "600 K": [-741, -543, -345, -149], "900 K": [-774, -575, -377, -179]}}, "conductivity_over_relaxation_time_1e18_per_ohm_m_s": {"300 K": [0.013, 0.13, 1.3, 12], "600 K": [0.011, 0.11, 1.1, 10], "900 K": [0.01, 0.1, 1.0, 9.7]}, "conductivity_over_relaxation_time_by_axis_1e18_per_ohm_m_s": {"best conducting": {"300 K": [0.022, 0.22, 2.2, 18], "600 K": [0.017, 0.17, 1.7, 15], "900 K": [0.015, 0.15, 1.5, 14]}, "second": {"300 K": [0.0093, 0.093, 0.94, 10], "600 K": [0.01, 0.1, 1.1, 11], "900 K": [0.011, 0.11, 1.1, 11]}, "third": {"300 K": [0.0088, 0.088, 0.85, 6.4], "600 K": [0.0061, 0.061, 0.6, 5.2], "900 K": [0.0051, 0.051, 0.5, 4.6]}}, "fermi_level_above_the_conduction_band_bottom_eV": {"300 K": [-0.14, -0.08, -0.02, 0.06], "600 K": [-0.35, -0.23, -0.11, 0.03], "900 K": [-0.56, -0.38, -0.2, 0.0]}, "conductivity_mass_in_electron_masses": {"300 K": [2.1, 2.1, 2.1, 2.4], "600 K": [2.5, 2.5, 2.5, 2.7], "900 K": [2.8, 2.8, 2.8, 2.9]}, "seebeck_mass_in_electron_masses": {"300 K": [5.0, 5.0, 5.0, 4.7], "600 K": [4.0, 4.0, 4.0, 3.6], "900 K": [3.3, 3.3, 3.3, 3.0]}, "highest_power_factor_over_relaxation_time_1e10_W_per_m_K2_s": {"300 K": 20, "600 K": 30, "900 K": 36}, "doping_at_that_power_factor_per_cm3": {"300 K": 6e+20, "600 K": 8e+20, "900 K": 1e+21}, "seebeck_coefficient_at_that_power_factor_microvolt_per_K": {"300 K": -168, "600 K": -184, "900 K": -193}, "gap_of_these_bands_eV": 5.11}, "structure": {"cell": {"a": 10.443, "b": 6.86, "c": 8.541, "beta": 89.56}, "sites": [["Ba", "4e", 0, 0.1036, 0.25], ["C", "8f", 0.1204, 0.356, 0.6073], ["N", "8f", 0.0626, 0.2223, 0.5578], ["S", "8f", 0.2011, 0.4617, 0.1777]], "relaxed_in": "r²SCAN", "starting_structure": "a calculated one from the Materials Project"}, "ground_state": {"method": "r²SCAN", "program": "dft", "energy_above_hull_meV_per_atom": 135, "magnetic_order": "none"}, "notes_on_the_results": {"notes": ["The bands are r²SCAN's, corrected by a fit to HSE06's own levels at 45 k-points. Near the edges the fit misses a point that is left out of it by about 2 meV, on average.", "The bands have a gap of 5.11 eV, against a gap of 4.36 eV in r²SCAN with spin–orbit coupling.", "Within 0.3 eV of their bottom, the conduction bands have minima at a point near k = (0.97, 0, −0.29) (2 valleys), at a point near k = (0, 0.58, 0) (2 valleys, 0.02 eV higher) and at the zone-boundary point k = (1, 0, 0) (one valley, 0.16 eV higher). Here k is in the reciprocal axes of the conventional cell. Valleys with a barrier of under 15 meV between them count as one. Where two bands cross, the interpolation can make the crossing look like a valley.", "The sums count the calculated bands' states within 1.2 eV of the band edges, with BoltzTraP2's limit on the Fermi function's argument (fd._FD_XMAX) set to 60. For the second set, our script finds the mean squared velocity at each energy in bins of 0.005 meV, on up to eight randomly shifted k-meshes.", "BoltzTraP2 interpolated the bands from 636 k-points that symmetry leaves distinct, and misses further points near the edges by about 1 meV. The crystal's lattice planes lie up to 8.5 Å apart, so each k-point near a band edge was put on a line of 12 across the zone, at right angles to those planes. As a check, the sums were repeated with lines of half as many, and with a Fourier series that is smoother from one line to the next, each time with other random shifts. That changes the given tables of Seebeck coefficients and conductivities by 2% or less, with a coefficient's size taken as at least 86 μV/K and at most 500.", "The highest power factor is sought among the dopings of 10¹⁷ to 10²¹ per cm³ that give the coefficient the carriers' own sign, and leave the Fermi level within 0.5 eV of the gap. At 900 K it is still rising at one of those limits."]}, "run_times": {"this_property": ["r²SCAN+SOC single point with band energies, 7 runs (14 atoms, 36 k-points): from 8 s (bands at 8 k-points) to 43 s (bands at 105 k-points) on 16 vCPUs (AMD EPYC), summing to 2.2 min.", "Gaussian-process model of a hybrid's correction to the bands, 3 runs: 2 s each on 4 vCPUs (AMD EPYC), summing to 6 s.", "HSE06+SOC single point with band energies, 2 runs (14 atoms, 18 k-points, light settings): 99 s (bands at 21 k-points) and 1.8 min (bands at 16 k-points) on 16 vCPUs (AMD EPYC).", "r²SCAN+SOC single point with band energies, 3 runs (14 atoms, 36 k-points, bands at 129 k-points): 41 s to 4.1 min each on 16 vCPUs (Intel Xeon), summing to 6.3 min.", "BoltzTraP2, band interpolation and Boltzmann transport, 3 runs (14 atoms, 16 bands): from 27 s to 37 s (both of those: 636 irreducible k-points) on 4 vCPUs (AMD EPYC), summing to 95 s.", "BoltzTraP2, band interpolation and search for valleys (14 atoms, 16 bands, 255 irreducible k-points): 3 s on 4 vCPUs (AMD EPYC).", "Together these used 3.3 vCPU-hours."]}}